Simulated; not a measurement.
{"formula": "Rb2CuAsO4", "space_group": "P2_1/m", "property": "spin–orbit splittings at the band edges", "method": {"name": "r²SCAN with spin–orbit coupling", "program": "dft", "known_error": "In our tests on 11 semiconductors with no atom heavier than tellurium, r²SCAN's split-off energies were typically 5% under the measured ones (in Carrier and Wei, arXiv:cond-mat/0403409), while its gaps are usually too narrow, and its spin splittings have had only one test against measurement (Sakano et al., arXiv:1205.3005)."}, "notes": ["The bands, and so the gap, were made self-consistent with spin–orbit coupling, with no atom moved.", "The crystal has an inversion, which with time reversal keeps every level twofold, so no band's spins are split.", "The remaining notes are on the crystal's structure and ground state.", "r²SCAN binds monovalent Cu in oxides too weakly against divalent Cu and the metal, by about 0.1 eV for each Cu atom in our test against measurement. So it makes Cu₂O unstable against CuO and Cu, though the real one is stable.", "r²SCAN puts Cu's and Ag's filled d levels too high, so such a compound's gap is typically 0.8 to 1.5 eV too narrow, and can close."], "structure": {"cell": {"a": 6.267, "b": 6.025, "c": 8.076, "beta": 98.37}, "sites": [["Rb", "2e", 0.191, 0.25, 0.526], ["Rb", "2e", 0.5392, 0.25, 0.1687], ["Cu", "2a", 0, 0, 0], ["As", "2e", 0.7365, 0.25, 0.7209], ["O", "2e", 0.5142, 0.25, 0.8137], ["O", "2e", 0.6897, 0.25, 0.5116], ["O", "4f", 0.1097, 0.5172, 0.221]], "relaxed_in": "r²SCAN", "starting_structure": "a guess, made by putting other elements into another crystal's structure, and relaxing or resizing it with learned potentials"}, "values": {"r²SCAN_gap_without_the_coupling_eV": 2.36, "r²SCAN_gap_with_the_coupling_eV": 2.36, "valence_top_at": "Γ", "conduction_bottom_at": "Γ", "valence_spin_splitting_meV": 0, "valence_spin_splitting_coefficient_α_eV_Å": 0, "conduction_spin_splitting_meV": 0, "conduction_spin_splitting_coefficient_α_eV_Å": 0}, "ground_state": {"method": "r²SCAN", "program": "dft", "energy_above_hull_meV_per_atom": 1, "magnetic_order": "none"}, "notes_on_the_results": {"notes": ["Without the coupling, neither edge is a threefold level that lies clear of the other bands, so no split-off energy is given."]}, "run_times": {"this_property": ["r²SCAN+SOC single point with band energies (16 atoms, 36 k-points, with a search for the band edges over many further k-points): 25 s on 16 vCPUs (Intel Xeon)."]}}